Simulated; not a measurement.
{"formula": "Eu5In2Sb6", "space_group": "Pbam", "property": "optical response and colour of a metal", "method": {"name": "r²SCAN+rVV10", "program": "dft", "known_error": "In our tests on 21 metals, its reflectance near 633 nm missed the measured one by 4 percentage points in the median, but by 19 to 28 in copper, TiN and AuAl₂, and in an earlier test by 38 in VN."}, "notes": ["The spectrum is that of independent particles, without local fields or spin–orbit coupling. The free electrons' damping isn't calculated, but taken as 0.1 eV. The transitions between bands are smeared by 0.1 eV, and their lifetimes, which would smooth peaks and dips, are left out.", "A reflectance is a flat surface's at normal incidence, and the colour is that of its mirror reflection in daylight. They and ε are means over polarisations. The film is free-standing and has that mean ε, and the sunlight is AM1.5G. The sphere is far smaller than the wavelength, and a value for a range is a mean over photon energy.", "These are the figures of the magnetic order that is given, and can change much with that order. The plasma energy and colour can be far off if the moments are false. r²SCAN+rVV10 misplaces the f levels of Eu, so the transitions from or to them are unreliable.", "The lowest plasmon is taken as the first energy at which ε₁ rises through zero with an ε₂ under 2, or under 5 if that zero is sharp. The strongest peak of energy loss can lie far higher. Over 8 eV ε₁ often grazes zero, so the plasmon can be many eV wide, and another zero could have counted. Its energy hasn't been tested against measurement.", "The remaining notes are on the crystal's structure and ground state.", "r²SCAN can make the volume of a compound of divalent Eu 5% too small."], "caution": "The crystal's structure or ground state is in some doubt; see the notes after the results.", "values": {"unscreened_plasma_energy_of_free_electrons_eV": 0.84, "least_unscreened_plasma_energy_over_polarisations_eV": 0.49, "polarisation_of_plasmon_and_onset": "along b", "lowest_plasmon_eV": 12.86, "interband_onset_eV": null, "reflectance_percent": {"450 nm": 43, "550 nm": 40, "633 nm": 37, "650 nm": 37}, "permittivity_at_633_nm": {"ε1": 13, "ε2": 8.5}, "interband_ε2": {"0.5 eV": 17, "0.75 eV": 8.6, "1 eV": 8.0, "1.25 eV": 7.5, "1.5 eV": 6.9, "2 eV": 8.7, "3 eV": 17, "5 eV": 8.0}, "colour_CIELAB": {"L*": 69, "a*": -1, "b*": -5, "C*": 5}, "sunlight_absorbed_by_an_opaque_piece_percent": 62, "daylight_through_a_10_nm_film_percent": 35, "width_of_hyperbolic_range_eV": 0.0, "absorption_of_a_small_sphere_in_water_um2_per_um3": {"400 to 700 nm": 8.2, "700 to 1350 nm": 3.6}, "mean_interband_ε2_from_800_to_2500_nm": 8.7}, "structure": {"cell": {"a": 12.256, "b": 14.623, "c": 4.574}, "sites": [["Eu", "2a", 0, 0, 0], ["Eu", "4g", 0.0846, 0.2484, 0], ["Eu", "4g", 0.1683, 0.5196, 0], ["In", "4h", 0.1679, 0.7168, 0.5], ["Sb", "4g", 0.1685, 0.8314, 0], ["Sb", "4h", 0.0287, 0.4006, 0.5], ["Sb", "4h", 0.1525, 0.0923, 0.5]], "relaxed_in": "r²SCAN+rVV10", "starting_structure": "a measured one from the Crystallography Open Database"}, "ground_state": {"method": "r²SCAN+rVV10", "program": "dft", "energy_above_hull_meV_per_atom": 0, "magnetic_order": "ferromagnetic", "kind_of_order_is_decided_in_this_method": false}, "notes_on_the_results": {"notes": ["The free electrons' plasma energy is 0.84 eV (0.5 along a, 1.0 along b and 0.9 along c). The plasmon is given for light polarised along b, where the crystal conducts best. With the transitions between bands, the lowest plasmon lies at 12.86 eV, where that polarisation's ε₁ rises through zero and ε₂, with the free electrons' part, is 0.42.", "Up to 8 eV, the mean ε₂ of the transitions between bands has a local peak of 17 at 3.0 eV. For light polarised along b, the ε₂ of the transitions between bands is already over 1 at 0.3 eV, the lowest energy that is looked at, so no onset is given. A clear window, in which it stays under 1 just above the plasmon, is looked for only where the plasmon lies under 5 eV.", "At 633 nm, depending on the polarisation, it reflects 37% along a, 40% along b and 35% along c, a contrast of 5 points.", "The absorption of a small sphere of it in water has no strong, clear peak between 0.5 and 5 eV, but rises to 65 μm² per μm³ by 5 eV. The sphere's plasmon needs ε₁ near −3.5 and a small ε₂.", "From 3.51 eV to 4.65 eV, ε₁ is negative for one polarisation and positive for another. But to count as hyperbolic it has to be larger in size than ε₂ in both, and no such range is 0.05 eV wide. Within that stretch it comes nearest at 3.62 eV, where ε is 1.2 + 14i along a, −1.6 + 15i along b and 1.5 + 14i along c.", "The remaining notes are on the crystal's structure and ground state.", "The magnetic order is undecided, since the lowest states are too close to rank with confidence.", "r²SCAN puts europium's filled 4f states too high, which often closes a gap, and then makes its magnetic order unreliable. In that functional the crystal's electrons nearly fill whole bands, so the real one may well be a semiconductor.", "Spin–orbit coupling takes the ground state's density of states at the Fermi level from 0.24 to 0.62 per eV per atom. So large a change may come from a sharp peak, and is then unreliable.", "r²SCAN+rVV10 can choose the wrong magnetic order in a metal."]}, "run_times": {"this_property": ["r²SCAN+rVV10 single point with independent-particle optics (26 atoms, 126 k-points, 63-point k-mesh for the optics, 575 bands, k·p interpolation between the k-points, spin-polarised): 7.7 min on 16 vCPUs (AMD EPYC)."]}}